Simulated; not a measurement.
{"formula": "Co2Ni", "space_group": "I4_1/amd", "property": "magnetocrystalline anisotropy and orbital moments", "method": {"name": "r²SCAN with spin–orbit coupling, in the projected form, by second variation, summed by tetrahedra, without the spins' canting", "program": "dft", "known_error": "On 20 ferromagnetic metals in our tests, given their measured structures and orders, it had the measured easy direction for 16 and the anisotropy constant within a factor of two for 10, but another order can reverse its sign. r²SCAN has no unique form for spins that can tilt. On 60 random magnets with small cells, in the DFT code but with smearing, older PAW data and coarser k-meshes, the spin–orbit part in its multicollinear form, which we trust less, differed from the projected form's by a median of 21%, and had the other sign for 6."}, "notes": ["The anisotropy is for 0 K, and includes the dipolar energy. We haven't tested the orbital moments against measurements.", "An element's sites are numbered as they come in the structure.", "The remaining notes are on the crystal's structure and ground state.", "r²SCAN puts the magnetic metals Cr, Fe and Co too low in energy beside many of their compounds, so one that has been made can seem unstable, most of all where that element is among its competing phases.", "r²SCAN can give a metal moments that are too large, or that the real one lacks, and can choose the wrong order."], "values": {"anisotropy_constant_MJ_per_m3": -0.36, "anisotropy_energy_meV_per_magnetic_atom": -0.024, "easy_plane_at_right_angles_to": "c", "direction_is_clear_of_the_k_point_error": true, "field_that_turns_it_out_of_the_plane_T": 0.56, "spin_magnetisation_T": 1.6, "orbital_moments_μB": {"spins along c": {"Co1": 0.078, "Co2": 0.075, "Ni": 0.036}, "spins along a": {"Co1": 0.074, "Co2": 0.079, "Ni": 0.041}}}, "structure": {"origin_choice": 2, "cell": {"a": 3.526, "c": 20.575}, "sites": [["Co", "8e", 0, 0.25, 0.1245], ["Co", "8e", 0, 0.25, 0.2922], ["Ni", "8e", 0, 0.25, 0.791]], "relaxed_in": "r²SCAN", "starting_structure": "a calculated one from the Alexandria database"}, "ground_state": {"method": "r²SCAN", "program": "dft", "energy_above_hull_meV_per_atom": 17, "magnetic_order": "ferromagnetic"}, "notes_on_the_results": {"notes": ["Spin–orbit coupling is added to the collinear state by second variation. In r²SCAN the spin moments within atomic spheres are Co1 1.97, Co2 2.03, Ni 0.71 μB. The magnetic atoms are taken to be those of Co1, Co2 and Ni.", "The spins lie in the plane at right angles to c. Along c they cost 0.0238 meV per magnetic atom more, so K = −0.357 MJ/m³, to within about 0.030 from the k-points and how they are summed.", "In meV per magnetic atom, the energy along a less that along c is made of −0.0232 from spin–orbit coupling in second variation with smearing, −0.0013 from removing the smearing and +0.0007 from the dipolar fields between the atoms (without a sample's shape). Half the change in each element's spin–orbit energy is Co +0.0140, Ni −0.0371. That splits what two elements cause together equally between them, and would add up to the first part if second order were exact.", "Orbital moments are means over a site's atoms, projected on orthogonalised (Löwdin) atomic orbitals, in second variation, and positive where parallel to the atom's spin.", "As a magnet it has no easy axis, and so no magnetic hardness.", "The dipolar part is summed over the spin density of the run without spin–orbit coupling. It leaves out each atom's field on itself, taking an atom to be all the points that lie nearest to it. With touching spheres as the atoms, it would be +0.0008 meV per magnetic atom, in place of +0.0007.", "In its projected form, r²SCAN sees the spin density only along the direction that is being tested, so a tilt of the spins away from that direction has no exchange field. Symmetry lets the spins cant when they lie along some of these directions. The projected form leaves out the energy of that canting, which can exceed the whole anisotropy, and reverse its sign.", "The finest k-mesh has 2,304 points. The directions' energies are summed on it by tetrahedra, which have no smearing but converge more slowly with the k-mesh. The density, the spin and orbital moments and the elements' shares have a Gaussian smearing of 0.1 eV. The PAW data and the cutoff, of 561 eV, are the defaults of the DFT code."]}, "run_times": {"this_property": ["r²SCAN single point (12 atoms, 288 k-points, spin-polarised): 23 s on 4 vCPUs (Intel Xeon).", "NumPy and SciPy, dipolar sum over the spin density: 6 s on 4 vCPUs (Intel Xeon).", "r²SCAN single point with force-theorem magnetic anisotropy, continued from the converged state (12 atoms, 288 k-points, 2,304-point k-mesh for the non-self-consistent bands, spin-polarised): 5.5 min on 4 vCPUs (Intel Xeon).", "Together these used 24 vCPU-minutes."]}}